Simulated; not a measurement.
{"material": "amorphous Sn₅₄Al₂₇Ga₁₀In₉ oxide", "family": "amorphous oxide semiconductors", "design": {"base": "Sn", "second": "Ga", "second_percent": 10, "third": "In", "third_percent": 9, "fourth": "Al", "fourth_percent": 27}, "nominal_atomic_percent": {"Al": 9.75, "Ga": 3.61, "In": 3.25, "O": 63.9, "Sn": 19.49}, "method": "One cell of this glass, which learned potentials quenched from the melt and DFT then relaxed. One cell's values scatter about the glass's. Springs kept the hot anions from pairing. So fast a quench leaves more disorder than a real glass has, and the composition may really crystallise or unmix. VASP then calculated the cells in r²SCAN+rVV10 at one k-point, without spin. A cell counts as relaxed if no force is over 0.15 eV/Å. A learned potential proposes how the ions follow a strain or a field, and directions in which it slides are pinned. That can leave one cell's modulus a fifth too high. The moduli are Voigt's averages, an upper bound. Neighbours are counted within 1.32 times the cation's usual distance to its three nearest anions, and their means are over the cations. The mean bond length averages each kind of bond's median. The formation energy is from the elements' crystals and molecules, whose runs had their own cutoff and k-meshes, with no correction. The electrons' responses are plain r²SCAN's. ε∞ is from our DFT code, by perturbation theory on a 3×3×3 mesh, with the cells as VASP had relaxed them. The ions' part of κ is VASP's, with Born charges from a finite field at one k-point. The spectrum is VASP's, of independent electrons on a 3×3×3 mesh, with the empty bands raised by HSE06's shift. Tauc's line is fitted where α is 30,000 to 200,000 per cm, and no gap is given where it ends well below the cells' lowest transitions. The index is at 633 nm, from our DFT code's ε∞, with that spectrum's dispersion.", "check_against_measurements": {"summary": "Against measurements on dense films and bulk glasses of oxides and oxynitrides, this method's mean error, and its root-mean-square error in a change, were: density 1% low and 5% (45 cases); Young's modulus 18% low and 21% (29 cases); index 1% high and 3% (34 cases); dielectric constant κ 3% low and 37% (76 cases); Tauc gap 13% low and 23% (31 cases, and 1 with no value). Over amorphous materials of all sorts, they were 1% high and 2% for 50 bond lengths, and 1% high and 13% for 53 coordination numbers. No formation energy or thermal conductivity was compared. Those cases had ε∞ from VASP's finite field at one k-point, so the index and κ with our DFT code's ε∞ haven't been compared with measurements.", "properties": {"density": {"bar": "met", "least_change_taken_as_resolved": "12%"}, "Young's modulus": {"bar": "missed, with an error in a change of 21% (23% among films), against a bar of 11% and 64% for predicting no change", "least_change_taken_as_resolved": "26%"}, "refractive index": {"bar": "missed, with an error in a change of 4.1% among films, against a bar of 3.5% and 19% for predicting no change", "least_change_taken_as_resolved": "7%"}, "dielectric constant κ": {"bar": "missed, with an error in a change of 37% (45% among films), against a bar of 15% and 90% for predicting no change", "least_change_taken_as_resolved": "57%"}, "mean bond length": {"bar": "missed, with an error in a change of 2.7% among films, against a bar of 2% and 22% for predicting no change", "least_change_taken_as_resolved": "4%"}, "mean coordination number": {"bar": "missed, with an error in a change of 13% (15% among films), against a bar of 10% and 69% for predicting no change", "least_change_taken_as_resolved": "17%"}}}, "atoms_in_the_cell": {"Al": 10, "Ga": 3, "In": 3, "O": 62, "Sn": 19}, "density_g_per_cm3": 5.719, "youngs_modulus_gpa": 129.194, "mean_coordination": 5.371, "mean_bond_length_angstrom": 1.998, "formation_energy_ev_per_atom": -2.153, "static_dielectric_constant": 13.093, "refractive_index": 1.994, "bulk_modulus_gpa": 118.554, "shear_modulus_gpa": 48.998, "electronic_dielectric_constant": 3.832, "hse06_gap_between_levels_at_gamma_ev": 2.584, "failures": [], "structure_from_the_learned_potential": {"cubic_cell_side_angstrom": 10.594, "positions_angstrom": {"Al": [[2.921, 2.854, 2.998], [6.829, 5.985, 0.279], [5.689, 9.452, 4.107], [0.719, 5.641, 6.717], [10.404, 3.1, 2.761], [2.835, 1.641, 7.962], [3.441, 7.157, 5.82], [2.101, 5.498, 1.895], [7.655, 9.063, 7.53], [0.999, 2.693, 5.549]], "Ga": [[1.427, 7.057, 9.783], [6.859, 2.866, 6.982], [5.074, 1.766, 4.457]], "In": [[9.126, 6.37, 8.674], [0.566, 0.307, 2.06], [5.016, 3.691, 9.791]], "O": [[4.853, 5.989, 5.564], [7.732, 10.321, 3.616], [5.927, 4.447, 0.858], [6.654, 5.085, 3.871], [0.716, 6.259, 8.346], [5.366, 0.135, 5.168], [2.653, 6.192, 0.313], [3.201, 8.815, 1.543], [9.743, 1.392, 3.217], [0.063, 2.296, 1.133], [6.517, 2.229, 3.289], [0.233, 3.968, 9.734], [4.222, 0.825, 8.736], [2.433, 5.648, 6.201], [3.85, 1.381, 3.007], [1.343, 1.374, 8.917], [9.009, 8.3, 2.152], [5.675, 6.992, 1.531], [0.077, 4.133, 5.925], [7.566, 10.412, 0.324], [10.315, 7.159, 0.007], [8.011, 4.765, 9.501], [4.741, 4.623, 7.841], [3.976, 3.607, 4.156], [10.472, 10.043, 0.231], [2.462, 2.736, 6.553], [0.243, 1.141, 5.877], [9.261, 6.52, 4.043], [3.328, 6.186, 3.076], [8.212, 2.267, 5.927], [9.006, 1.505, 8.962], [8.167, 5.487, 1.462], [1.936, 8.009, 5.338], [6.666, 7.942, 4.245], [7.997, 2.521, 1.118], [6.181, 9.872, 8.016], [3.147, 3.074, 9.254], [2.692, 3.772, 1.508], [7.75, 7.335, 10.148], [6.51, 2.445, 8.79], [8.973, 3.835, 3.597], [7.276, 4.697, 6.694], [7.41, 7.338, 7.448], [1.318, 2.804, 3.788], [10.198, 9.559, 4.482], [4.38, 7.806, 7.19], [4.856, 9.502, 10.253], [4.26, 8.216, 4.3], [2.826, 10.593, 6.866], [0.405, 4.761, 2.121], [2.796, 8.27, 9.372], [2.281, 0.983, 0.914], [5.431, 6.342, 9.606], [8.857, 9.31, 8.795], [1.11, 7.098, 2.378], [5.248, 2.639, 6.128], [0.492, 9.393, 7.516], [5.438, 1.44, 0.623], [8.212, 9.622, 5.992], [9.628, 6.267, 6.569], [5.578, 9.982, 2.401], [1.875, 10.116, 3.601]], "Sn": [[10.414, 0.1, 8.824], [8.857, 8.815, 0.2], [1.648, 2.758, 10.532], [3.88, 4.152, 6.059], [4.004, 0.116, 1.376], [4.22, 7.586, 0.203], [8.747, 4.921, 5.299], [6.162, 0.566, 9.527], [7.065, 0.79, 2.002], [8.595, 8.423, 4.221], [7.231, 3.917, 2.398], [1.228, 9.895, 5.738], [9.841, 6.41, 2.036], [5.331, 6.495, 3.506], [3.987, 9.501, 8.177], [8.968, 0.715, 4.983], [9.07, 3.13, 10.086], [5.826, 6.24, 7.516], [2.442, 8.2, 3.302]]}}, "structure_relaxed_by_dft": {"cubic_cell_side_angstrom": 10.573, "positions_angstrom": {"Al": [[2.917, 2.865, 3.0], [6.817, 5.972, 0.268], [5.693, 9.43, 4.091], [0.717, 5.636, 6.696], [10.399, 3.09, 2.764], [2.817, 1.649, 7.954], [3.448, 7.149, 5.814], [2.112, 5.486, 1.884], [7.637, 9.044, 7.506], [0.984, 2.688, 5.56]], "Ga": [[1.434, 7.065, 9.746], [6.835, 2.87, 6.978], [5.06, 1.759, 4.454]], "In": [[9.109, 6.393, 8.649], [0.581, 0.295, 2.056], [4.955, 3.659, 9.825]], "O": [[4.854, 5.971, 5.572], [7.705, 10.289, 3.616], [5.926, 4.431, 0.865], [6.666, 5.068, 3.88], [0.73, 6.201, 8.339], [5.344, 0.118, 5.166], [2.655, 6.192, 0.308], [3.226, 8.799, 1.558], [9.716, 1.382, 3.227], [0.119, 2.25, 1.2], [6.512, 2.226, 3.283], [0.109, 3.909, 9.714], [4.235, 0.862, 8.705], [2.428, 5.641, 6.178], [3.834, 1.386, 2.988], [1.311, 1.374, 8.883], [8.992, 8.284, 2.152], [5.666, 6.97, 1.539], [0.061, 4.128, 5.927], [7.564, 10.396, 0.321], [10.294, 7.152, 10.571], [7.909, 4.819, 9.447], [4.728, 4.593, 7.858], [3.985, 3.602, 4.159], [10.455, 10.022, 0.216], [2.449, 2.739, 6.55], [0.231, 1.134, 5.893], [9.247, 6.495, 4.024], [3.328, 6.16, 3.075], [8.189, 2.279, 5.912], [8.944, 1.451, 8.875], [8.162, 5.47, 1.443], [1.944, 7.994, 5.332], [6.668, 7.917, 4.237], [8.012, 2.509, 1.104], [6.179, 9.876, 7.982], [3.094, 3.075, 9.244], [2.696, 3.76, 1.495], [7.716, 7.342, 10.135], [6.551, 2.477, 8.825], [8.972, 3.826, 3.588], [7.255, 4.695, 6.687], [7.383, 7.327, 7.411], [1.323, 2.804, 3.808], [10.199, 9.528, 4.464], [4.377, 7.794, 7.193], [4.872, 9.493, 10.224], [4.265, 8.192, 4.292], [2.815, 0.017, 6.859], [0.422, 4.748, 2.111], [2.789, 8.297, 9.356], [2.286, 0.938, 0.85], [5.413, 6.346, 9.601], [8.848, 9.254, 8.768], [1.116, 7.09, 2.367], [5.219, 2.611, 6.15], [0.505, 9.335, 7.491], [5.438, 1.458, 0.616], [8.221, 9.608, 5.986], [9.611, 6.282, 6.545], [5.576, 9.974, 2.389], [1.89, 10.108, 3.605]], "Sn": [[10.392, 0.074, 8.783], [8.843, 8.798, 0.206], [1.587, 2.742, 10.508], [3.871, 4.144, 6.065], [4.003, 0.128, 1.361], [4.222, 7.585, 0.207], [8.717, 4.915, 5.286], [6.171, 0.573, 9.506], [7.073, 0.79, 2.0], [8.595, 8.403, 4.213], [7.238, 3.905, 2.392], [1.235, 9.878, 5.722], [9.831, 6.392, 2.024], [5.332, 6.472, 3.508], [3.996, 9.507, 8.152], [8.945, 0.715, 4.977], [8.89, 3.12, 9.941], [5.81, 6.217, 7.53], [2.444, 8.186, 3.3]]}}, "run_times": ["r²SCAN response to a field in our DFT code, 4 runs (97 atoms): 24 to 30 s each on one H100."]}